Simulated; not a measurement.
{"formula": "Cs2SiTe4", "space_group": "C2/m", "property": "electric field gradients and quadrupole couplings", "method": {"name": "r²SCAN+rVV10", "program": "dft", "known_error": "In our tests on 74 crystals, 83 quadrupole couplings of various elements lay typically 10% from the measured ones, and within 25% four times in five, though small ones can be far off."}, "notes": ["The gradients are for atoms at rest. Vzz is the tensor's principal value of largest size. A coupling is the size of eQVzz/h, for the isotope's tabulated quadrupole moment Q (Stone, IAEA, INDC(NDS)-0833, 2021). A site's number counts its element's sites in the structure's order.", "Spin–orbit coupling is left out, which can move the gradients at and beside Te. In our tests it moved some heavy elements' by next to nothing, and Bi's in Bi₂Se₃ by over half.", "The remaining notes are on the crystal's structure and ground state.", "The gap in r²SCAN+rVV10 is typically 20 to 30% too narrow, by our tests."], "caution": "Some of these results are doubtful; see the notes after them.", "structure": {"cell": {"a": 16.35, "b": 8.122, "c": 10.694, "beta": 122.04}, "sites": [["Cs", "4i", 0.0942, 0, 0.3579], ["Cs", "4i", 0.3446, 0, 0.2178], ["Si", "4i", 0.341, 0, 0.7959], ["Te", "4i", 0.1803, 0, 0.7671], ["Te", "4i", 0.373, 0, 0.5971], ["Te", "8j", 0.0954, 0.2483, 0.0383]], "relaxed_in": "r²SCAN+rVV10", "starting_structure": "a calculated one from the Open Quantum Materials Database"}, "values": {"sites": {"Cs1": {"Vzz_1e21_V_per_m2": 2.39, "asymmetry": 0.1, "Vzz_axis": "towards a neighbouring Te", "isotope": "133Cs", "quadrupole_coupling_size_MHz": 0.198, "highest_NQR_line_MHz": 0.042}, "Cs2": {"Vzz_1e21_V_per_m2": 2.22, "asymmetry": 0.26, "Vzz_axis": "at 43° to its shortest bond (to Te)", "isotope": "133Cs", "quadrupole_coupling_size_MHz": 0.184, "highest_NQR_line_MHz": 0.039}, "Si": {"Vzz_1e21_V_per_m2": -2.32, "asymmetry": 0.19}, "Te1": {"Vzz_1e21_V_per_m2": 48.0, "asymmetry": 0.09}, "Te2": {"Vzz_1e21_V_per_m2": 54.8, "asymmetry": 0.02}, "Te3": {"Vzz_1e21_V_per_m2": -67.2, "asymmetry": 0.87}}}, "ground_state": {"method": "r²SCAN+rVV10", "program": "dft", "energy_above_hull_meV_per_atom": 0, "magnetic_order": "none"}, "notes_on_the_results": {"notes": ["Where the asymmetry is near 1, Vzz's sign and axis say little."]}, "run_times": {"this_property": ["r²SCAN+rVV10 single point with electric field gradients (14 atoms, 72 k-points): 22 s on 16 vCPUs (Intel Xeon)."]}}